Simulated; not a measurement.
{"formula": "Sr2CaZn3Sn4", "space_group": "P-4m2", "property": "relaxed structure and formation energy", "method": {"name": "r²SCAN", "program": "dft", "known_error": "On alloys and other crystals with few anions or none in our tests, it missed measured formation enthalpies by 0.05 eV per atom and volumes by 1.5% on average. Its competing phases and elements may have used any of our builds. Put on one zero, their energies agreed within 0.13 meV per atom in nine of ten, but about one magnetic run in fifty ended in another state."}, "notes": ["A learned potential took the relaxation's first steps, and DFT finished it. No distortion of lower symmetry was looked for, except any that an order of spins or orbitals brings, so the crystal may be unstable against one.", "The values with spin–orbit coupling rest on a further run, with no atom moved. All the others leave it out.", "The hull is built from a list of measured and predicted phases of these elements, in the same method. Most of those were relaxed by a learned potential and then loosely by DFT, which in a few left the potential's cell as it was.", "The states at the Fermi level are averaged over about 0.1 eV.", "A label such as Zn1 counts that element's sites, in the structure's order.", "The formation energy is relative to fcc Sr (ferromagnetic in r²SCAN, unlike the real metal; the moments lower that metal by about 8 meV per Sr atom), fcc Ca, hcp Zn and grey Sn.", "Our list of phases has no other structure of this formula, so none was compared.", "r²SCAN puts grey tin, the reference for Sn, about 0.1 eV per atom too far below white tin, the metal (against the real difference in Mehl et al., arXiv:2010.07168). So a metal's formation energy can be about 0.1 eV too high for each Sn atom, as our fit to measured intermetallics also finds, with a wide scatter. That changes its energy above the hull only where elemental Sn is a competing phase."], "values": {"formation_energy_eV_per_atom": -0.456, "energy_above_hull_meV_per_atom": 99, "cohesive_energy_eV_per_atom": 2.77, "band_gap_eV": 0.0, "states_at_fermi_level_per_eV_per_atom": 0.2, "unenhanced_sommerfeld_coefficient_mJ_per_K2_per_mol_of_atoms": 0.48, "density_g_per_cm3": 5.51, "volume_Å3_per_atom": 26.7, "magnetic_order": "none", "formation_energy_with_spin_orbit_eV_per_atom": -0.457, "band_gap_with_spin_orbit_eV": 0.0, "states_at_fermi_level_with_spin_orbit_per_eV_per_atom": 0.21, "dimensions_of_bonding": 3, "is_polar": false, "nearest_neighbours_Å": {"Zn–Sn": 2.62, "Ca–Sn": 2.99, "Sr–Zn": 3.56}, "neighbours": {"Sr": "6 Zn (4 at 3.56 and 2 at 3.96 Å), 8 Sn (4 at 3.59 and 4 at 3.68 Å) and 2 Ca at 3.96 Å", "Ca": "4 Sn at 2.99 Å, 4 Zn at 3.33 Å and 4 Sr at 3.96 Å", "Zn1": "4 Sn at 2.99 Å, 4 Ca at 3.33 Å and 4 Sr at 3.96 Å", "Zn2": "5 Sn (1 at 2.62 and 4 at 2.83 Å) and 4 Sr at 3.56 Å", "Sn1 and Sn2": "4 Zn at 2.83 Å, 4 Sn at 3.33 Å and 4 Sr at 3.68 Å [distorted cuboctahedron]", "Sn3": "3 Zn (1 at 2.62 and 2 at 2.99 Å), 2 Ca at 2.99 Å and 4 Sr at 3.59 Å"}, "lowest_mixture_of_other_formulas": [{"formula": "SrSn2", "space_group": "P6_3mc", "share_of_atoms": 0.328, "formation_energy_eV_per_atom": -0.604, "structure_is_by_analogy": true}, {"formula": "CaZnSn", "space_group": "P6_3mc", "share_of_atoms": 0.3, "formation_energy_eV_per_atom": -0.59, "structure_is_from": "the Materials Project"}, {"formula": "SrZnSn", "space_group": "P6_3/mmc", "share_of_atoms": 0.244, "formation_energy_eV_per_atom": -0.62, "structure_is_from": "the Materials Project"}, {"formula": "Sr4Zn51", "space_group": "R-3", "share_of_atoms": 0.128, "formation_energy_eV_per_atom": -0.219, "structure_is_from": "the Materials Project"}], "energy_above_that_mixture_meV_per_atom": 99}, "structure": {"cell": {"a": 4.712, "c": 12.029}, "sites": [["Sr", "2g", 0, 0.5, 0.2649], ["Ca", "1a", 0, 0, 0], ["Zn", "1b", 0.5, 0.5, 0], ["Zn", "2g", 0, 0.5, 0.6298], ["Sn", "1c", 0.5, 0.5, 0.5], ["Sn", "1d", 0, 0, 0.5], ["Sn", "2g", 0, 0.5, 0.8472]], "relaxed_in": "r²SCAN", "before_relaxation": {"source": "a calculated one from the Alexandria database", "space_group": "P-4m2", "cell": {"a": 4.739, "c": 12.208}, "sites": [["Sr", "2g", 0, 0.5, 0.2663], ["Ca", "1a", 0, 0, 0], ["Zn", "1b", 0.5, 0.5, 0], ["Zn", "2g", 0, 0.5, 0.63], ["Sn", "1c", 0.5, 0.5, 0.5], ["Sn", "1d", 0, 0, 0.5], ["Sn", "2g", 0, 0.5, 0.8471]]}}, "notes_on_the_results": {"notes": ["No lower state came from starting with parallel spins.", "It has no gap, as the valence and conduction bands overlap, by at least 0.58 eV.", "With spin–orbit coupling it has no gap, as the valence and conduction bands overlap by at least 0.52 eV. Without it there is none, as they overlap by at least 0.58 eV. The two overlaps come from different k-points, so a change in them needn't all be the coupling's."]}, "run_times": {"relaxation_and_ground_state": ["The learned potential PET-MAD, first guess at the structure, which DFT may not use (10 atoms): 10 s on 4 vCPUs (AMD EPYC).", "r²SCAN single point, 5 runs (10 atoms): from 9 s (32 k-points, spin-polarised) to 20 s (128 k-points, spin-polarised, light settings) on 4 vCPUs (AMD EPYC), summing to 75 s.", "r²SCAN relaxation (10 atoms, 144 k-points, 5 steps): 11 s on 16 vCPUs (AMD EPYC).", "r²SCAN single point with band energies, 2 runs (10 atoms, 196 k-points): 14 s (bands at 104 k-points) and 23 s (bands at 290 k-points) on 16 vCPUs (AMD EPYC).", "r²SCAN single point with band energies, 2 runs (10 atoms, 196 k-points): 25 s (bands at 21 k-points) and 26 s (bands at 24 k-points) on 4 vCPUs (AMD EPYC).", "r²SCAN single point with density of states (10 atoms, 72 k-points, 576-point k-mesh for the density of states): 25 s on 4 vCPUs (AMD EPYC).", "r²SCAN+SOC single point with density of states (10 atoms, 72 k-points, 576-point k-mesh for the density of states): 31 s on 16 vCPUs (AMD EPYC).", "r²SCAN+SOC single point with band energies (10 atoms, 72 k-points, bands at 14 k-points): 19 s on 16 vCPUs (AMD EPYC).", "Together these used 37 vCPU-minutes."]}}